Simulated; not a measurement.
{"formula": "SmAuSn", "space_group": "P6_3mc", "property": "Mössbauer parameters", "of": {"nucleus": "197Au"}, "method": {"name": "r²SCAN", "program": "our DFT code", "known_error": "Those of linear gold(I) were 11 to 38% too small, and those of square-planar gold(III) up to 1.9 mm/s off, most of all where the measured one is near zero."}, "notes": ["Spin–orbit coupling is left out, which can move the gradients at and beside Au and Sn. In our tests it moved some heavy elements' by next to nothing, and Bi's in Bi₂Se₃ by over half.", "The line was fitted to shifts from −1.47 to +2.45 mm/s, so one outside that range may be further off.", "The remaining notes are on the crystal's structure and ground state.", "A real form can lie above another if it is made at high pressure or temperature. DFT can also misrank two forms, as r²SCAN puts rutile above anatase, and hcp Co above bcc.", "Sm is calculated as trivalent, with its 4f electrons held in the core, so their moment and levels are left out. Its PAW file is pslibrary's, regenerated with an added f projector that was set by agreement with VASP.", "The ground state's values with spin–orbit coupling are our DFT code's without it, plus the changes that VASP finds in r²SCAN, since our DFT code can't add it with our PAW files that hold 4f electrons in the core."], "values": {"sites": {"Au": {"isomer_shift_mm_per_s": null, "quadrupole_splitting_mm_per_s": 0.6, "Vzz_1e21_V_per_m2": 5.7, "asymmetry": 0, "Vzz_axis": "along c (towards a neighbouring Sn)"}}}, "structure": {"cell": {"a": 4.712, "c": 7.588}, "sites": [["Sm", "2a", 0, 0, 0], ["Au", "2b", "1/3", "2/3", 0.1769], ["Sn", "2b", "1/3", "2/3", 0.775]], "relaxed_in": "r²SCAN", "starting_structure": "a calculated one from the Materials Project"}, "ground_state": {"method": "r²SCAN", "program": "our DFT code", "energy_above_hull_meV_per_atom": 34, "magnetic_order_without_4f_moments": "none"}, "notes_on_the_results": {"notes": ["The parameters are for atoms at rest. Velocities are for the γ ray of 77.3 keV. The splitting has the sign of eQVzz, for the ground level's tabulated quadrupole moment Q of +547 mb (Stone, IAEA, INDC(NDS)-0833, 2021).", "At Au the isomer shift comes out as +3.19 mm/s.", "By Löwdin's projections in our DFT code, Au's d orbitals hold 9.59 electrons, and dxy + dx²−y² − (dxz + dyz)/2 − dz² is −0.06, with z along the axis of Vzz. These counts move charge from anions to cations, so they compare only between sites with like neighbours, and to about 0.03 electron. A positive imbalance makes Vzz more positive, but uneven p orbitals, which aren't counted, often outweigh it.", "The isomer shift is against a source in Pt, from the density at the nucleus by a straight line that is fitted to the measured shifts of 12 sites. It misses those by nearly a fifth of their range, so the shift isn't given as a value. Any hyperfine field from the 4f moments of Sm is left out.", "The remaining notes are on the crystal's structure and ground state.", "The crystal lies 34 meV per atom above another structure of this formula, one from the Materials Project in space group F-43m."]}, "run_times": {"this_property": ["Our DFT code, r²SCAN single point with electric field gradients (6 atoms, 3,179 k-points): 47 s on 4 vCPUs (Intel Xeon).", "Our DFT code, r²SCAN single point with electric field gradients on a coarser k-mesh as a check (6 atoms, 1,764 k-points): 45 s on 4 vCPUs (Intel Xeon).", "Our DFT code, r²SCAN single point (6 atoms, 847 k-points): 25 s on 4 vCPUs (AMD EPYC).", "Together these used 7.8 vCPU-minutes."]}}